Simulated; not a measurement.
{"material": "amorphous SiO₂/largely crystalline HfO₂ with an oxide layer of 75% Y and 25% Tl", "family": "dipole layers between amorphous silica and largely crystalline hafnia", "design": {"dopant": "Tl", "codopant": "Y", "share": 75}, "added_cations_1e14_per_cm2": {"Tl": 1.81, "Y": 5.44}, "method": "Learned potentials made this structure. NEP89 quenched the two films, and PET-MAD relaxed them, and then, with every mass set to 25 u, melted the middle of the stack at 5000 K, held it at 3200 K for 4.5 ps, cooled it to 1400 K in 9 ps and then to 100 K, and relaxed it. r²SCAN at 500 eV (PAW, Γ point, dipole correction) then relaxed it for up to 12 steps, towards 0.12 eV/Å. Atoms tagged 0 stayed where the potentials put them, and those tagged 2 moved as one body. The undoped stacks' and crystalline oxides' values were calculated beforehand in the DFT code, with the same PAW files. A threshold shift is the vacuum step of a blank, which is the same stack with a layer of HfO₂, less this stack's.", "check_against_measurements": "This method missed its check: for six elements, differences between mean shifts were 0.32 V off, where 0.25 was allowed and predicting no change gives 0.44. That supports a large change's direction, and not its size. The other quantities are unchecked. No measured shift was compared for Tl. Measured with Y alone, in other stacks: −0.14 V for 0.1 nm of its oxide, and −0.22 V for 0.7 nm (Zheng et al., IEEE Transactions on Electron Devices, 2022).", "limits": "There is no silicon channel, gate metal or fixed charge, and the layer was put at the interface by hand. The potentials have no explicit long-range electrostatics. PET-MAD's energies favour large dipoles more than r²SCAN's do, so it probably exaggerates differences between layers. The slab's free faces can set its gap. The melt's height is fixed by an assumed volume for each oxide, which the added thickness mostly repeats.", "note": "This is one small glass. Its step scatters from glass to glass by 0.6 to 1.2 V, depending on the layer, so only the mean of many is a prediction. A state's shares are as the DFT code divides it among the atoms, and another division would give other shares.", "zero_of_the_shifts": "The blank only adds HfO₂ to HfO₂, which should shift nothing, yet its vacuum step lies 0.26 ± 0.05 V from that of the stack with no layer, for an unknown cause. So the zero of these shifts is unsure by about that much, and those from the blank were mostly more negative than the measured ones.", "threshold_shift_of_all_cells_V": {"mean": -0.614, "standard_error": 0.071, "cells": 126, "mean_from_the_stack_with_no_layer": -0.345}, "r2SCAN": {"vacuum_step_hafnia_less_silica_eV": 0.656, "slab_gap_eV": 3.457, "highest_filled_state_shares": {"O": 0.95, "Si": 0.0, "Hf": 0.05, "Y": 0.0, "Tl": 0.0}, "lowest_empty_state_shares": {"O": 0.5, "Si": 0.16, "Hf": 0.01, "Y": 0.21, "Tl": 0.12}, "threshold_shift_V": -2.205, "largest_force_left_eV_per_angstrom": 0.049, "dopants": {"Tl": {"effective_coordination_number": 4.12, "oxygen_bond_angstrom": 2.594, "share_of_its_oxygens_on_Si": 0.56, "share_of_its_oxygens_on_Hf": 0.33}, "Y": {"effective_coordination_number": 5.12, "oxygen_bond_angstrom": 2.255, "share_of_its_oxygens_on_Si": 0.45, "share_of_its_oxygens_on_Hf": 0.5}}, "Si_O_Si_bridges": 44, "oxygens_on_one_Si": 8, "O_O_bonds": 0}, "structure_from_the_learned_potentials": {"cell_angstrom": [10.5, 10.5, 29.0], "elements": "O O Si O O O O O O O Si O O O Si Si O O Si Si O O Si Si O O Si O Si Si O Si Si Si Si Si O Si Si O Si O Si O O O O O Si O O O O O O Si O O O O O O O Si O O Si O O O O O Hf O O Hf O O O O O Hf Hf Hf O Hf O O O O Hf O O O Hf O O Hf Hf O O O O O O O Hf O O O Hf Hf Hf O O O O O O O O Hf O O O Hf Hf Hf O Hf O Hf O O Hf O O O O Hf Hf Hf O O Y O O O Y O Y Tl O Tl O O O O Y O Y Y", "tags": "010111010010110100001001011111000111000000000101000011110111110111111000211212212211112222212211112211211212211121122121221121121222211211221221111111111111111111", "positions_angstrom": [[8.918, 8.432, 8.251], [2.843, 0.575, 11.596], [9.775, 1.052, 7.018], [8.166, 0.284, 10.389], [8.205, 5.495, 11.275], [5.496, 0.103, 10.849], [4.837, 8.443, 7.849], [9.848, 6.469, 9.424], [6.283, 1.078, 8.465], [0.777, 1.049, 6.43], [4.342, 8.425, 14.003], [5.702, 6.305, 5.421], [0.117, 1.128, 11.199], [4.589, 6.482, 9.794], [7.134, 6.383, 6.293], [1.72, 1.63, 11.135], [3.78, 4.45, 5.166], [2.109, 9.531, 5.306], [1.842, 8.138, 6.147], [5.511, 2.351, 7.82], [8.39, 1.7, 16.518], [2.535, 3.349, 7.12], [4.111, 5.93, 5.817], [9.243, 5.064, 10.008], [6.579, 3.515, 7.597], [8.294, 10.312, 13.549], [9.771, 0.259, 10.056], [10.235, 6.897, 12.126], [8.836, 8.941, 14.245], [9.397, 8.015, 9.683], [4.159, 5.885, 7.441], [8.142, 3.76, 7.319], [2.794, 3.078, 8.689], [2.713, 4.093, 12.805], [3.3, 5.603, 10.316], [0.827, 5.811, 11.665], [8.94, 2.442, 6.718], [2.239, 0.499, 6.004], [9.228, 8.556, 6.661], [8.087, 7.658, 5.891], [5.133, 6.892, 8.284], [8.111, 5.044, 6.294], [3.501, 2.99, 5.855], [4.367, 2.756, 8.888], [4.866, 2.257, 6.345], [0.045, 4.556, 10.874], [2.849, 6.98, 5.498], [4.954, 6.896, 13.998], [3.508, 9.333, 8.179], [3.264, 0.193, 7.285], [6.653, 6.576, 7.835], [2.259, 8.384, 7.716], [10.377, 9.248, 10.129], [2.028, 6.51, 10.81], [3.508, 4.02, 14.163], [4.015, 10.011, 11.203], [0.204, 7.961, 6.204], [2.6, 4.563, 9.312], [6.88, 2.312, 11.012], [2.938, 8.204, 14.821], [4.133, 8.994, 12.446], [1.904, 2.815, 12.206], [8.663, 4.085, 8.83], [6.654, 0.994, 10.12], [3.452, 9.47, 9.773], [8.235, 7.996, 10.823], [8.611, 6.955, 12.006], [1.918, 2.046, 9.568], [3.723, 4.695, 11.623], [9.102, 10.183, 6.409], [2.8, 1.732, 5.073], [9.939, 0.973, 8.638], [10.373, 8.022, 23.501], [5.142, 10.396, 20.169], [8.697, 2.614, 20.041], [6.872, 2.774, 23.503], [10.36, 5.081, 18.282], [1.625, 4.067, 23.875], [3.372, 1.299, 22.113], [5.251, 5.718, 16.475], [10.371, 9.273, 21.917], [3.373, 2.773, 23.501], [5.029, 1.234, 18.445], [10.337, 8.982, 19.689], [8.636, 10.373, 20.127], [8.594, 6.285, 18.369], [8.623, 1.628, 23.927], [3.372, 6.55, 22.115], [6.874, 6.549, 22.115], [8.621, 9.317, 23.875], [8.623, 5.436, 22.402], [5.16, 7.875, 19.906], [10.374, 6.551, 22.111], [1.622, 1.626, 23.925], [1.644, 1.185, 18.744], [6.869, 4.94, 18.363], [1.536, 6.341, 16.382], [10.381, 3.758, 19.833], [3.373, 8.023, 23.502], [5.122, 1.627, 23.927], [5.415, 1.746, 16.5], [1.603, 7.9, 19.929], [10.372, 1.3, 22.114], [6.907, 2.337, 18.431], [10.423, 7.636, 18.009], [5.123, 6.877, 23.927], [5.072, 6.304, 18.518], [6.872, 9.272, 21.918], [10.372, 4.024, 21.921], [3.287, 10.351, 18.242], [6.857, 9.031, 19.616], [8.723, 1.23, 18.45], [6.874, 8.022, 23.502], [1.598, 5.17, 20.255], [8.113, 7.538, 13.438], [5.118, 4.067, 23.876], [8.619, 4.069, 23.877], [3.303, 5.07, 18.276], [6.873, 1.3, 22.115], [3.251, 2.353, 18.266], [8.625, 6.876, 23.927], [5.122, 0.186, 22.402], [8.58, 7.864, 19.759], [1.617, 2.626, 20.194], [3.372, 4.023, 21.917], [3.347, 3.748, 19.811], [6.89, 3.7, 19.914], [1.621, 0.187, 22.4], [5.085, 5.164, 20.254], [5.122, 5.437, 22.403], [5.122, 9.317, 23.875], [8.621, 0.188, 22.402], [6.872, 4.022, 21.919], [1.609, 10.404, 20.291], [3.408, 8.983, 19.73], [1.621, 9.317, 23.873], [10.494, 2.348, 18.267], [8.636, 5.172, 20.226], [3.373, 9.271, 21.918], [10.373, 2.773, 23.503], [1.623, 6.359, 18.534], [1.622, 5.437, 22.403], [1.621, 6.876, 23.927], [5.066, 2.636, 20.002], [6.727, 7.162, 15.643], [8.112, 8.889, 15.684], [7.177, 2.522, 14.264], [1.518, 5.211, 13.002], [8.223, 1.758, 12.688], [5.444, 9.259, 14.839], [6.839, 0.327, 15.63], [10.378, 4.264, 15.878], [6.783, 7.505, 17.952], [6.01, 4.54, 12.936], [8.275, 5.695, 16.329], [3.364, 7.567, 18.131], [0.052, 10.305, 18.129], [10.404, 8.776, 14.405], [1.102, 8.436, 16.109], [6.825, 10.325, 18.05], [6.894, 3.425, 16.457], [3.421, 5.886, 15.394]]}, "structure_after_r2SCAN": {"cell_angstrom": [10.5, 10.5, 29.0], "elements": "O O Si O O O O O O O Si O O O Si Si O O Si Si O O Si Si O O Si O Si Si O Si Si Si Si Si O Si Si O Si O Si O O O O O Si O O O O O O Si O O O O O O O Si O O Si O O O O O Hf O O Hf O O O O O Hf Hf Hf O Hf O O O O Hf O O O Hf O O Hf Hf O O O O O O O Hf O O O Hf Hf Hf O O O O O O O O Hf O O O Hf Hf Hf O Hf O Hf O O Hf O O O O Hf Hf Hf O O Y O O O Y O Y Tl O Tl O O O O Y O Y Y", "tags": "010111010010110100001001011111000111000000000101000011110111110111111000211212212211112222212211112211211212211121122121221121121222211211221221111111111111111111", "positions_angstrom": [[8.918, 8.432, 8.251], [2.86, 0.613, 11.554], [9.775, 1.052, 7.018], [8.15, 0.144, 10.292], [8.228, 5.441, 11.195], [5.484, 0.088, 10.833], [4.837, 8.443, 7.849], [9.896, 6.444, 9.368], [6.283, 1.078, 8.465], [0.777, 1.049, 6.43], [4.036, 8.196, 13.809], [5.702, 6.305, 5.421], [0.108, 1.06, 11.158], [4.59, 6.461, 9.785], [7.134, 6.383, 6.293], [1.679, 1.594, 11.09], [3.78, 4.45, 5.166], [2.109, 9.531, 5.306], [1.842, 8.138, 6.147], [5.511, 2.351, 7.82], [7.985, 1.466, 16.103], [2.535, 3.349, 7.12], [4.111, 5.93, 5.817], [9.298, 5.044, 9.98], [6.579, 3.515, 7.597], [7.979, 10.194, 13.405], [9.755, 0.204, 10.03], [10.222, 6.813, 12.153], [8.59, 8.861, 14.131], [9.443, 7.98, 9.657], [4.159, 5.885, 7.441], [8.142, 3.76, 7.319], [2.794, 3.078, 8.689], [2.722, 3.967, 12.726], [3.29, 5.581, 10.291], [0.859, 5.781, 11.682], [8.94, 2.442, 6.718], [2.239, 0.499, 6.004], [9.228, 8.556, 6.661], [8.087, 7.658, 5.891], [5.133, 6.892, 8.284], [8.111, 5.044, 6.294], [3.501, 2.99, 5.855], [4.367, 2.756, 8.888], [4.866, 2.257, 6.345], [0.1, 4.549, 10.843], [2.849, 6.98, 5.498], [4.597, 6.666, 13.703], [3.508, 9.333, 8.179], [3.264, 0.193, 7.285], [6.653, 6.576, 7.835], [2.259, 8.384, 7.716], [10.421, 9.211, 10.09], [2.049, 6.499, 10.825], [3.528, 3.807, 14.054], [3.991, 10.014, 11.166], [0.204, 7.961, 6.204], [2.581, 4.585, 9.247], [6.994, 2.251, 10.967], [2.616, 8.02, 14.579], [3.994, 8.914, 12.316], [1.794, 2.781, 12.152], [8.663, 4.085, 8.83], [6.685, 0.937, 10.109], [3.418, 9.49, 9.745], [8.279, 7.943, 10.779], [8.602, 6.878, 11.951], [1.903, 2.041, 9.531], [3.698, 4.561, 11.515], [9.102, 10.183, 6.409], [2.8, 1.732, 5.073], [9.939, 0.973, 8.638], [9.993, 7.652, 23.077], [4.762, 10.036, 19.759], [8.253, 2.283, 19.635], [6.492, 2.404, 23.08], [9.988, 4.654, 17.844], [1.245, 3.698, 23.451], [2.992, 0.929, 21.69], [4.979, 5.439, 16.11], [9.991, 8.904, 21.494], [2.993, 2.403, 23.077], [4.607, 0.888, 18.066], [9.992, 8.626, 19.283], [8.323, 10.033, 19.627], [8.25, 5.966, 18.042], [8.243, 1.258, 23.504], [2.992, 6.18, 21.692], [6.494, 6.179, 21.691], [8.241, 8.947, 23.452], [8.243, 5.067, 21.979], [4.778, 7.524, 19.51], [9.994, 6.182, 21.688], [1.242, 1.256, 23.502], [1.27, 0.796, 18.325], [6.487, 4.65, 17.978], [1.09, 6.075, 16.012], [9.994, 3.347, 19.421], [2.993, 7.653, 23.079], [4.742, 1.257, 23.503], [4.962, 1.444, 16.127], [1.251, 7.514, 19.518], [9.992, 0.93, 21.691], [6.46, 2.053, 18.011], [9.995, 7.219, 17.705], [4.743, 6.507, 23.504], [4.718, 5.974, 18.142], [6.492, 8.902, 21.495], [9.992, 3.654, 21.497], [2.938, 9.981, 17.829], [6.488, 8.691, 19.222], [8.204, 0.96, 18.047], [6.494, 7.652, 23.078], [1.218, 4.777, 19.82], [7.965, 7.422, 13.322], [4.738, 3.698, 23.452], [8.239, 3.699, 23.454], [2.948, 4.725, 17.825], [6.493, 0.93, 21.692], [2.842, 2.001, 17.847], [8.245, 6.506, 23.504], [4.742, -0.183, 21.979], [8.199, 7.526, 19.433], [1.233, 2.247, 19.78], [2.992, 3.653, 21.494], [2.938, 3.389, 19.389], [6.467, 3.387, 19.507], [1.241, -0.183, 21.976], [4.696, 4.803, 19.834], [4.742, 5.067, 21.979], [4.742, 8.947, 23.452], [8.241, -0.182, 21.978], [6.492, 3.652, 21.496], [1.225, 10.023, 19.872], [3.032, 8.619, 19.326], [1.241, 8.948, 23.45], [10.066, 1.867, 17.917], [8.273, 4.817, 19.812], [2.993, 8.902, 21.494], [9.993, 2.403, 23.08], [1.232, 5.976, 18.138], [1.242, 5.068, 21.979], [1.241, 6.507, 23.504], [4.653, 2.281, 19.604], [6.433, 6.959, 15.348], [7.818, 8.722, 15.524], [6.684, 2.409, 13.993], [1.596, 5.16, 12.989], [8.139, 1.731, 12.797], [5.151, 8.919, 14.716], [6.436, 0.087, 15.326], [9.91, 4.239, 15.377], [6.435, 7.218, 17.616], [5.967, 4.523, 12.711], [7.951, 5.473, 15.97], [2.984, 7.216, 17.678], [-0.022, 9.763, 17.585], [10.162, 8.801, 14.244], [0.817, 8.299, 15.959], [6.432, 10.048, 17.668], [6.31, 3.216, 16.076], [3.064, 5.713, 15.182]]}, "run_times": ["melt and quench of 2 cells with the learned potential PET-MAD, 64 runs (162 atoms): 1,993 to 5,493 s each on 4 vCPUs (AMD EPYC, Intel Xeon).", "r²SCAN relaxation, 126 runs (162 atoms): 98 to 1,571 s each on 16 vCPUs (AMD EPYC, Intel Xeon).", "HSE06 single point, 3 runs (162 atoms): 834 to 1,563 s each on 16 vCPUs (Intel Xeon)."]}